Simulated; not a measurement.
{"material": "amorphous Hf₀.₉Al₀.₁O₁.₁₉N₀.₅₁ on monolayer MoS₂", "family": "amorphous insulators on monolayer channels", "design": {"channel": "MoS2", "host": "Hf", "guest": "Al", "share": 0.1, "nitrogen": 0.3}, "what": "one periodic stack of amorphous Hf₀.₉Al₀.₁O₁.₁₉N₀.₅₁ and monolayer MoS₂, with two interfaces", "formula": "Al4Hf37Mo12H8N22O51S24", "method": "A stack is periodic, with one perfect trigonal prismatic sheet of 12 formula units between the two faces of a film of the insulator. The film was melted and quenched alone by the learned potential PET-MAD, with every mass set to 25 u, and four hydrogens on each face, which extra anions balance (two H₂O in an oxide). Restraints kept it within 21 Å, the anions apart, and each hydrogen on an anion near its face. That potential, with D3's dispersion, laid the sheet on the film and set the stack's height. Then r²SCAN+rVV10 relaxed its atoms for up to about eight steps at Γ, and r²SCAN at one other k-point lined up the sheet and the film's middle by the potentials at their atoms. The insulator's edges are medians over 6 cells of the glass alone, which PET-MAD quenched and r²SCAN relaxed. They are from PBE0 with 1/ε∞ of exact exchange, in one snapshot of PET-MAD's zero-point and 300 K vibrations. The sheet is cut from the 2H crystal, as r²SCAN+rVV10 relaxes that. Its edges are the free sheet's in HSE06, each moved as spin–orbit coupling moves r²SCAN's. The code is our DFT code, but for the crystal, the spin–orbit shifts and the glass's ε∞, which are VASP's.", "check_against_measurements": {"summary": "This method failed its check, against 20 barriers for holes by photoemission on MoS₂ and WS₂ of one or more layers. A change of insulator was 1.31 eV off (root mean square), where 0.5 was allowed and predicting no change gives 1.28. The values were 1.0 eV off, and the worst, one each of TiO₂ and ZnO, 2.5 eV. Three changes of channel on silica were 0.95 eV off, against 0.57. Six conduction edges by internal photoemission were from 0.4 eV too low to 1.4 eV too high. These figures are from before hydrogen was tethered to the anions in the melt. The channel's gap, which the barrier for electrons subtracts, is unchecked, as are the density, the permittivity and the bonds.", "properties": {}}, "caveats": ["The barriers rest on the dipoles of the film's faces, which the potential and the assumed amount of hydrogen set, and the standard errors leave that out. The potential feels no long-range field, and nothing keeps a film unpolarised. So a stack's barriers are for the film's middle, between faces whose own can differ by 2 eV. An insulator that is grown on a sheet may meet it quite differently, and its screening of the sheet's gap isn't included.", "A stack has a gap if r²SCAN gives it over 0.3 eV at its one k-point. The others are averaged in, and the mean is unsound if they are the majority.", "By our own rule, a cell is partly crystallised if its cations' strongest Bragg peak is over half a perfect crystal's. Glassy ones have 0.15 to 0.4 of it, and some lie between.", "The hybrid's gaps of these glasses can miss those of real films by about 2 eV either way. Silica's is 9.9 eV against a measured 8.9 (Afanas'ev and Stesmans, 2000).", "The quick quench leaves defects in some films, such as molecules of water, or silicon with under four anions."], "against_photoemission": "This very pair wasn't compared. In the check's HfO₂ on multilayer MoS₂, the barrier for holes is 0.19 eV above the median of 2 series of measurements (whose values span 0.2 eV). Nitrogen moves the valence edge, and this design may miss by another amount.", "this_stack": {"electron_barrier_ev": 1.609, "hole_barrier_ev": 0.683, "r2scan_gap_at_one_k_point_ev": 1.791}, "mean_of_all_stacks": {"electron_barrier_ev": 1.854, "hole_barrier_ev": 0.437, "percent_with_a_gap": 100.0}, "partly_crystallised": false, "strongest_bragg_peak_of_the_cations": 0.222, "closest_pair_across_without_hydrogen": {"atoms": "S–O", "angstrom": 2.97}, "hydrogens_on_no_anion": 0, "oxygens_with_two_or_more_hydrogens": 1, "quench_ps": 13.8, "structure_from_learned_potential": {"lattice_angstrom": [[11.0, 0.0, 0.0], [-5.5, 9.526, 0.0], [0.0, 0.0, 23.904]], "sites_fractional": [["Mo", 0.1395, 0.6522, 0.0658], ["S", 0.8064, 0.3164, 0.0002], ["S", 0.8041, 0.316, 0.1295], ["Mo", 0.3059, 0.9832, 0.0647], ["S", 0.9741, 0.6503, 0.9996], ["S", 0.9726, 0.6523, 0.1297], ["Mo", 0.1402, 0.1501, 0.0649], ["S", 0.8064, 0.8167, 0.999], ["S", 0.8067, 0.8175, 0.1293], ["Mo", 0.3072, 0.4841, 0.0659], ["S", 0.9748, 0.152, 0.0002], ["S", 0.9727, 0.1489, 0.1301], ["Mo", 0.4725, 0.8173, 0.0643], ["S", 0.1383, 0.4839, 0.0029], ["S", 0.1403, 0.4847, 0.1306], ["Mo", 0.4735, 0.317, 0.0644], ["S", 0.1404, 0.9847, 0.9995], ["S", 0.1397, 0.9837, 0.1296], ["Mo", 0.6401, 0.6514, 0.0646], ["S", 0.3065, 0.3179, 0.9997], ["S", 0.3072, 0.3164, 0.1301], ["Mo", 0.8063, 0.9832, 0.0642], ["S", 0.4715, 0.6502, 0.0002], ["S", 0.4744, 0.6525, 0.13], ["Mo", 0.6387, 0.1484, 0.0643], ["S", 0.3051, 0.8165, 0.9993], ["S", 0.3075, 0.8188, 0.13], ["Mo", 0.8072, 0.485, 0.0646], ["S", 0.472, 0.1486, 0.9996], ["S", 0.4731, 0.1502, 0.1296], ["Mo", 0.9735, 0.8172, 0.0642], ["S", 0.6403, 0.486, 0.9998], ["S", 0.6403, 0.4849, 0.1294], ["Mo", 0.9721, 0.316, 0.066], ["S", 0.6396, 0.9826, 0.9986], ["S", 0.6394, 0.9825, 0.1291], ["Hf", 0.3431, 0.0462, 0.7132], ["N", 0.5996, 0.3724, 0.7863], ["O", 0.9466, 0.6276, 0.4792], ["Hf", 0.6648, 0.7717, 0.5233], ["Hf", 0.9433, 0.8779, 0.3453], ["Hf", 0.5901, 0.4841, 0.8545], ["Al", 0.6212, 0.0707, 0.3159], ["O", 0.6701, 0.0839, 0.2473], ["Hf", 0.2759, 0.5204, 0.6327], ["Hf", 0.6764, 0.7506, 0.7174], ["N", 0.4999, 0.5963, 0.7618], ["Hf", 0.4503, 0.8583, 0.5933], ["O", 0.7059, 0.4689, 0.4503], ["O", 0.567, 0.3156, 0.8934], ["N", 0.4209, 0.2451, 0.566], ["O", 0.5267, 0.5723, 0.4768], ["Hf", 0.3768, 0.7481, 0.72], ["O", 0.576, 0.8771, 0.7507], ["Hf", 0.4823, 0.4158, 0.7282], ["N", 0.2039, 0.9787, 0.6458], ["N", 0.8873, 0.2588, 0.4702], ["Hf", 0.7874, 0.6138, 0.6201], ["O", 0.0946, 0.7608, 0.8515], ["O", 0.6415, 0.5936, 0.5657], ["Hf", 0.5769, 0.8027, 0.8316], ["O", 0.4759, 0.2383, 0.6767], ["N", 0.7428, 0.2658, 0.6717], ["Hf", 0.1959, 0.1711, 0.4404], ["N", 0.8133, 0.626, 0.8639], ["Hf", 0.0532, 0.2843, 0.5295], ["N", 0.7379, 0.411, 0.5726], ["N", 0.0816, 0.1202, 0.5909], ["Hf", 0.9208, 0.3003, 0.8312], ["N", 0.759, 0.8234, 0.796], ["N", 0.2524, 0.8345, 0.7405], ["O", 0.9793, 0.4525, 0.8891], ["Hf", 0.6255, 0.8082, 0.3848], ["O", 0.3658, 0.4111, 0.6567], ["O", 0.2589, 0.4381, 0.5539], ["O", 0.521, 0.625, 0.8731], ["N", 0.6671, 0.9161, 0.5753], ["O", 0.9792, 0.7845, 0.7355], ["O", 0.5028, 0.9638, 0.8543], ["O", 0.2499, 0.5425, 0.7227], ["O", 0.0095, 0.1131, 0.4789], ["Hf", 0.3362, 0.5576, 0.4756], ["Hf", 0.8835, 0.1057, 0.4108], ["Hf", 0.291, 0.4947, 0.8026], ["O", 0.275, 0.8707, 0.5457], ["N", 0.5265, 0.8955, 0.3452], ["Hf", 0.0862, 0.9396, 0.5631], ["Hf", 0.5507, 0.4117, 0.5097], ["Hf", 0.2939, 0.8659, 0.8252], ["O", 0.7638, 0.7204, 0.3896], ["O", 0.8136, 0.8039, 0.6488], ["O", 0.0698, 0.0857, 0.3746], ["Hf", 0.099, 0.7673, 0.6759], ["Hf", 0.8358, 0.4094, 0.499], ["O", 0.8638, 0.1857, 0.5776], ["O", 0.1974, 0.7053, 0.3238], ["Hf", 0.9195, 0.3889, 0.6234], ["N", 0.6792, 0.5432, 0.6935], ["Hf", 0.0009, 0.6338, 0.3088], ["N", 0.9595, 0.4913, 0.2466], ["O", 0.2326, 0.4962, 0.8888], ["O", 0.7776, 0.1808, 0.3638], ["N", 0.025, 0.4738, 0.5466], ["N", 0.534, 0.0574, 0.561], ["O", 0.4054, 0.2594, 0.4528], ["O", 0.1874, 0.019, 0.4913], ["O", 0.0806, 0.3711, 0.6443], ["O", 0.8472, 0.4967, 0.3654], ["O", 0.3641, 0.9516, 0.4303], ["Hf", 0.6887, 0.2932, 0.3901], ["O", 0.4199, 0.6601, 0.4018], ["Hf", 0.5555, 0.1812, 0.8361], ["O", 0.8089, 0.9557, 0.3465], ["O", 0.8564, 0.1183, 0.8702], ["Al", 0.2393, 0.1619, 0.7996], ["Hf", 0.7067, 0.0868, 0.5132], ["O", 0.0784, 0.0303, 0.8246], ["Hf", 0.7692, 0.4162, 0.7353], ["Hf", 0.6858, 0.0851, 0.7168], ["N", 0.7068, 0.9348, 0.4556], ["N", 0.3551, 0.0756, 0.804], ["Hf", 0.4069, 0.0744, 0.4949], ["Hf", 0.9441, 0.831, 0.8098], ["O", 0.2522, 0.709, 0.6391], ["Hf", 0.2757, 0.2079, 0.63], ["N", 0.9573, 0.7848, 0.2758], ["O", 0.0125, 0.7656, 0.3841], ["O", 0.349, 0.3454, 0.8166], ["O", 0.22, 0.6534, 0.4567], ["Al", 0.8503, 0.6263, 0.4152], ["Hf", 0.5797, 0.2272, 0.6087], ["Al", 0.9562, 0.5815, 0.8557], ["O", 0.2607, 0.1865, 0.7251], ["O", 0.5531, 0.1844, 0.336], ["O", 0.4855, 0.7225, 0.655], ["Hf", 0.3363, 0.7912, 0.3833], ["O", 0.9252, 0.4943, 0.7896], ["O", 0.0936, 0.3362, 0.7971], ["O", 0.4896, 0.9921, 0.676], ["N", 0.7265, 0.2098, 0.7863], ["O", 0.2003, 0.3551, 0.4539], ["N", 0.6272, 0.2121, 0.4732], ["O", 0.0074, 0.7331, 0.5921], ["O", 0.8153, 0.0246, 0.691], ["Hf", 0.8612, 0.9983, 0.613], ["O", 0.3531, 0.7123, 0.8117], ["Hf", 0.1205, 0.6776, 0.5207], ["O", 0.8767, 0.8642, 0.5446], ["O", 0.4319, 0.7142, 0.536], ["O", 0.9309, 0.5509, 0.67], ["H", 0.8662, 0.4342, 0.2271], ["H", 0.9367, 0.7889, 0.2348], ["H", 0.0276, 0.4642, 0.2306], ["H", 0.7177, 0.1741, 0.2297], ["H", 0.1382, 0.4863, 0.8981], ["H", 0.9227, 0.0859, 0.8754], ["H", 0.8219, 0.6703, 0.9028], ["H", 0.3024, 0.5505, 0.9169]]}, "structure_after_r2scan": {"lattice_angstrom": [[11.0, 0.0, 0.0], [-5.5, 9.526, 0.0], [0.0, 0.0, 23.904]], "sites_fractional": [["Mo", 0.1029, 0.6403, 0.0674], ["S", 0.7695, 0.3053, 0.0008], ["S", 0.7674, 0.3064, 0.1313], ["Mo", 0.2687, 0.9729, 0.0666], ["S", 0.938, 0.6403, 0.0013], ["S", 0.9348, 0.6399, 0.1315], ["Mo", 0.1026, 0.1402, 0.0667], ["S", 0.7693, 0.8073, 0.0007], ["S", 0.7695, 0.8069, 0.1317], ["Mo", 0.27, 0.4729, 0.0676], ["S", 0.9365, 0.1407, 0.0017], ["S", 0.9356, 0.1393, 0.1324], ["Mo", 0.4356, 0.8069, 0.0667], ["S", 0.1032, 0.4729, 0.0036], ["S", 0.1032, 0.4732, 0.1325], ["Mo", 0.4361, 0.3065, 0.0658], ["S", 0.1026, 0.9739, 0.0009], ["S", 0.102, 0.973, 0.1318], ["Mo", 0.6027, 0.6407, 0.0663], ["S", 0.269, 0.307, 0.001], ["S", 0.2704, 0.3057, 0.1321], ["Mo", 0.7692, 0.9736, 0.0665], ["S", 0.4343, 0.6398, 0.0019], ["S", 0.4372, 0.641, 0.1324], ["Mo", 0.6018, 0.139, 0.0661], ["S", 0.2688, 0.8063, 0.0012], ["S", 0.2695, 0.8073, 0.1325], ["Mo", 0.7692, 0.4733, 0.0656], ["S", 0.4343, 0.138, 0.001], ["S", 0.436, 0.14, 0.1316], ["Mo", 0.9359, 0.8068, 0.0661], ["S", 0.6026, 0.4758, 0.0006], ["S", 0.6028, 0.4734, 0.1312], ["Mo", 0.9354, 0.306, 0.0672], ["S", 0.6024, 0.9724, 0.0008], ["S", 0.6021, 0.973, 0.1316], ["Hf", 0.3546, 0.0558, 0.7112], ["N", 0.6026, 0.3823, 0.7883], ["O", 0.9774, 0.6316, 0.4822], ["Hf", 0.7193, 0.7743, 0.505], ["Hf", 0.972, 0.8927, 0.3504], ["Hf", 0.6061, 0.4847, 0.8598], ["Al", 0.6299, 0.0845, 0.3151], ["O", 0.6813, 0.1049, 0.246], ["Hf", 0.2749, 0.5198, 0.6254], ["Hf", 0.6932, 0.7538, 0.7083], ["N", 0.5018, 0.6117, 0.7595], ["Hf", 0.4754, 0.8554, 0.5946], ["O", 0.7306, 0.4786, 0.4541], ["O", 0.5718, 0.3114, 0.8973], ["N", 0.4396, 0.245, 0.5663], ["O", 0.5318, 0.5742, 0.4844], ["Hf", 0.3873, 0.7452, 0.7206], ["O", 0.5721, 0.8933, 0.7588], ["Hf", 0.4862, 0.4243, 0.7282], ["N", 0.217, 0.9823, 0.6455], ["N", 0.8991, 0.2624, 0.4694], ["Hf", 0.8078, 0.6084, 0.6205], ["O", 0.1011, 0.7675, 0.8503], ["O", 0.6941, 0.6033, 0.5557], ["Hf", 0.5799, 0.7672, 0.8239], ["O", 0.4883, 0.2498, 0.6764], ["N", 0.7554, 0.2657, 0.6758], ["Hf", 0.2174, 0.1875, 0.4376], ["N", 0.8234, 0.6328, 0.8661], ["Hf", 0.0619, 0.2765, 0.5317], ["N", 0.7566, 0.3975, 0.5763], ["N", 0.0892, 0.1156, 0.5899], ["Hf", 0.9137, 0.2982, 0.8347], ["N", 0.7663, 0.8166, 0.789], ["N", 0.2714, 0.8435, 0.7383], ["O", 0.9811, 0.4553, 0.8911], ["Hf", 0.6451, 0.828, 0.3786], ["O", 0.3822, 0.4284, 0.6535], ["O", 0.2715, 0.4078, 0.5531], ["O", 0.5336, 0.6169, 0.879], ["N", 0.6695, 0.8854, 0.5592], ["O", 0.9909, 0.7869, 0.7341], ["O", 0.4875, 0.9788, 0.8621], ["O", 0.2513, 0.5386, 0.7171], ["O", 0.0268, 0.1225, 0.474], ["Hf", 0.3435, 0.5571, 0.4768], ["Hf", 0.9038, 0.1237, 0.4072], ["Hf", 0.2726, 0.4872, 0.798], ["O", 0.275, 0.8869, 0.5427], ["N", 0.5378, 0.9061, 0.3424], ["Hf", 0.1152, 0.9418, 0.5626], ["Hf", 0.5667, 0.4117, 0.5103], ["Hf", 0.3003, 0.8698, 0.8239], ["O", 0.7949, 0.7454, 0.4122], ["O", 0.8343, 0.801, 0.6423], ["O", 0.1002, 0.0995, 0.3704], ["Hf", 0.1162, 0.7711, 0.6763], ["Hf", 0.859, 0.4161, 0.5017], ["O", 0.8651, 0.1701, 0.5759], ["O", 0.2109, 0.7017, 0.3241], ["Hf", 0.9262, 0.3817, 0.6265], ["N", 0.6873, 0.5495, 0.6929], ["Hf", 0.0154, 0.6394, 0.3108], ["N", 0.9508, 0.4882, 0.2499], ["O", 0.2293, 0.4863, 0.8875], ["O", 0.7918, 0.1914, 0.3607], ["N", 0.0453, 0.4702, 0.5499], ["N", 0.5425, 0.0469, 0.5588], ["O", 0.4258, 0.2762, 0.4513], ["O", 0.2086, 0.0422, 0.4901], ["O", 0.0897, 0.3562, 0.6397], ["O", 0.8631, 0.509, 0.3677], ["O", 0.3768, 0.9558, 0.4294], ["Hf", 0.7065, 0.3047, 0.3918], ["O", 0.4493, 0.681, 0.4079], ["Hf", 0.5497, 0.1783, 0.8372], ["O", 0.8328, 0.9615, 0.3432], ["O", 0.8825, 0.1232, 0.8701], ["Al", 0.2382, 0.166, 0.7942], ["Hf", 0.7152, 0.0851, 0.5089], ["O", 0.0748, 0.0376, 0.8192], ["Hf", 0.7718, 0.4156, 0.7377], ["Hf", 0.6949, 0.0808, 0.7191], ["N", 0.7287, 0.9555, 0.4469], ["N", 0.3523, 0.0803, 0.8008], ["Hf", 0.419, 0.0794, 0.4942], ["Hf", 0.954, 0.8345, 0.8074], ["O", 0.2712, 0.7175, 0.6416], ["Hf", 0.2886, 0.2248, 0.6264], ["N", 0.9702, 0.7917, 0.2805], ["O", 0.0344, 0.771, 0.3858], ["O", 0.3428, 0.3504, 0.8107], ["O", 0.233, 0.657, 0.4541], ["Al", 0.8792, 0.6371, 0.4217], ["Hf", 0.5881, 0.2137, 0.612], ["Al", 0.9647, 0.5879, 0.8569], ["O", 0.2693, 0.1979, 0.7201], ["O", 0.5683, 0.2008, 0.3378], ["O", 0.5212, 0.749, 0.6579], ["Hf", 0.3485, 0.7943, 0.3843], ["O", 0.9263, 0.4988, 0.7916], ["O", 0.0769, 0.3362, 0.7924], ["O", 0.5118, 0.0127, 0.6718], ["N", 0.7243, 0.211, 0.7883], ["O", 0.2122, 0.3678, 0.4482], ["N", 0.6391, 0.2186, 0.4736], ["O", 0.0266, 0.7323, 0.5926], ["O", 0.7984, 0.9955, 0.6834], ["Hf", 0.8691, 0.9873, 0.6056], ["O", 0.347, 0.7039, 0.8119], ["Hf", 0.1536, 0.6794, 0.5259], ["O", 0.9099, 0.8741, 0.5376], ["O", 0.3545, 0.6732, 0.5501], ["O", 0.9432, 0.5482, 0.6712], ["H", 0.8523, 0.4349, 0.2333], ["H", 0.9477, 0.798, 0.2398], ["H", 0.0037, 0.4408, 0.2358], ["H", 0.7402, 0.1992, 0.2328], ["H", 0.1418, 0.4894, 0.899], ["H", 0.9478, 0.0913, 0.8598], ["H", 0.8394, 0.6852, 0.9035], ["H", 0.3082, 0.5406, 0.9123]]}, "definitions": "The barrier for holes is the channel's valence edge less the insulator's, and that for electrons is the insulator's conduction edge less the channel's. By our own rule, the glass's valence edge passes over one filled level for every 20 anions, which in oxides usually puts it 0.2 to 0.7 eV under the highest, and with nitrogen can put it further. Its conduction edge passes over up to as many empty levels that are spread over fewer than ten atoms.", "run_times": ["r²SCAN and HSE06 on the channel in our DFT code, 2 runs (3 to 12 atoms): 8 to 30 s each on 16 vCPUs (AMD EPYC, Intel Xeon).", "melt, quench and vibrations of the glass with PET-MAD, 6 runs (105 atoms): 884 to 3,028 s each on 4 vCPUs (AMD EPYC, Intel Xeon).", "r²SCAN relaxation of the glass in our DFT code, 6 runs (105 atoms): 165 to 512 s each on 16 vCPUs (AMD EPYC, Intel Xeon).", "levels of the glass in our DFT code, once with HSE06 and twice with dielectric-dependent PBE0, 6 runs (105 atoms): 536 to 952 s each on 16 vCPUs (AMD EPYC, Intel Xeon).", "melt and quench of the film with PET-MAD, 16 runs (122 atoms): 1,009 to 1,799 s each on 4 vCPUs (AMD EPYC, Intel Xeon).", "relaxation of the sheet on the film with PET-MAD and D3, 16 runs (158 atoms): 444 to 797 s each on 4 vCPUs (AMD EPYC).", "r²SCAN+rVV10 relaxation of the stack in our DFT code, 16 runs (158 atoms): 113 to 190 s each on 16 vCPUs (AMD EPYC, Intel Xeon)."]}